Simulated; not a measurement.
{"formula": "YNiZn3", "space_group": "P2_1/m", "property": "plasma frequency and Fermi velocity", "method": {"name": "r²SCAN", "program": "The DFT code and BoltzTraP2 26.3.1", "known_error": "In our tests on 28 metals, its plasma frequencies missed the measured ones by 13% in the median and were mostly too high, most of all in the magnets Fe and FeSn, at 1.7 and 2.6 times the measured."}, "notes": ["BoltzTraP2 interpolated the bands from 2508 irreducible k-points. The sums over the Fermi surface are at 300 K, without spin–orbit coupling. The plasma frequency is Drude's, unscreened. All electrons are taken to have one mean free path λ, which isn't calculated. Correlations that make electrons heavier are left out."], "structure": {"cell": {"a": 6.284, "b": 4.079, "c": 6.689, "beta": 103.03}, "sites": [["Y", "2e", 0.2043, 0.25, 0.1885], ["Ni", "2e", 0.4698, 0.25, 0.7428], ["Zn", "2e", 0.0836, 0.25, 0.6489], ["Zn", "2e", 0.6698, 0.25, 0.4707], ["Zn", "2e", 0.6665, 0.25, 0.0971]], "relaxed_in": "r²SCAN", "starting_structure": "a calculated one from the Alexandria database"}, "values": {"plasma_frequency_eV": 4.37, "rms_fermi_velocity_1e5_m_per_s": 4.44, "resistivity_times_mean_free_path_1e-16_ohm_m2": 12.1, "lowest_plasma_frequency_eV": 3.64, "highest_plasma_frequency_eV": 5.01, "resistivity_times_mean_free_path_along_best_axis_1e-16_ohm_m2": 9.3, "resistivity_times_mean_free_path_along_worst_axis_1e-16_ohm_m2": 17.2}, "ground_state": {"method": "r²SCAN", "program": "dft", "energy_above_hull_meV_per_atom": 87, "magnetic_order": "none"}, "notes_on_the_results": {"notes": ["The plasma frequency is 5.01 eV along b, 4.35 at 4° from a and 3.64 at 4° from the normal to the ab plane, with a root mean square of 4.37. On their own k-mesh, these sums have 0.62 states per eV and atom at the Fermi level.", "The resistivity times λ is 9.30 × 10⁻¹⁶ Ω m² along b, 12.2 at 3° from a and 17.2 at 3° from the normal to the ab plane, with a harmonic mean of 12.1."]}, "run_times": {"this_property": ["r²SCAN single point with band energies, 8 runs (10 atoms, 280 k-points): from 15 s (bands at 131 k-points) to 47 s (bands at 320 k-points) on 16 vCPUs (Intel Xeon), summing to 4.4 min.", "BoltzTraP2, band interpolation and Boltzmann transport, 4 runs (10 atoms): from 5 s (8 bands, 131 irreducible k-points) to 26 s (9 bands, 2,508 irreducible k-points) on 4 vCPUs (Intel Xeon), summing to 47 s.", "Together these used 74 vCPU-minutes."]}}